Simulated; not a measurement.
{"formula": "Ti2Ge", "space_group": "P6_3/mmc", "property": "orbital make-up of the electronic states", "method": {"name": "r²SCAN, with Löwdin's projections of the states", "program": "our DFT code", "known_error": "In our tests on 61 crystals, our DFT code and VASP agreed within 0.05 eV on a centre and 1 point on a share nine times in ten, but another choice of orbitals often changes a share by 10 to 60% of itself, and typically moves a centre by 0.1 eV, or by 0.3 for an early metal's d and 0.7 for a metal's p."}, "notes": ["Our DFT code projects the states on free atoms' orbitals, made orthogonal by Löwdin's method, and our own script averages over energy, so counts and shares are approximate.", "A shell's centre is the mean energy of the middle 80% of its filled states, over all its element's atoms, and its marks are the means around their 10% and 90% points. Its count includes its share of the bonds, so a formally empty shell has one too.", "Energies are from the Fermi level, and states are counted down to −17 eV. A shell may have gaps between its marks, so its centre is a mean and needn't be a level. Weight in a distant band can pull a mark far out, and the centre too.", "Densities of states are of both spins, and are converged to about 5%, except beside narrow peaks and in dips. Those at the Fermi level are averaged over about 0.1 eV, so beside a steep edge they take in its tail.", "The rest of the states lies in shells that aren't named, such as most elements' outer s, or in no orbital, as between the atoms. Most metals' empty p shells aren't projected on, so their neighbours' counts and shares take in part of that weight."], "caution": "The crystal's structure or ground state is in some doubt; see the notes after the results.", "structure": {"cell": {"a": 4.496, "c": 5.355}, "sites": [["Ti", "2a", 0, 0, 0], ["Ti", "2c", "1/3", "2/3", 0.25], ["Ge", "2d", "1/3", "2/3", 0.75]], "relaxed_in": "r²SCAN", "starting_structure": "a calculated one from the Alexandria database"}, "values": {"filled_shells": {"Ti 3d": {"electrons_per_atom": 3.0, "centre_eV": -1.59, "lower_mark_eV": -4.6, "upper_mark_eV": -0.4}, "Ge 4s": {"electrons_per_atom": 1.4, "centre_eV": -9.42, "lower_mark_eV": -10.3, "upper_mark_eV": -7.4}, "Ge 4p": {"electrons_per_atom": 3.2, "centre_eV": -3.39, "lower_mark_eV": -5.1, "upper_mark_eV": -1.9}}, "states_at_the_fermi_level_per_eV_per_atom": 0.084, "mean_states_per_eV_per_atom_in_ranges_from_the_fermi_level": {"−1.5 to 0 eV": 0.87, "−0.3 to 0 eV": 0.46, "0 to 0.3 eV": 0.22, "0 to 1.5 eV": 0.91}, "shares_at_the_fermi_level_percent": {"Ti 3d": 86, "Ge 4p": 4, "Ge 4s": 1, "the rest": 9}, "states_at_the_fermi_level_per_eV_per_atom_of_its_element": {"Ti 3d": 0.11, "Ge 4s": 0.003, "Ge 4p": 0.011}}, "ground_state": {"method": "r²SCAN", "program": "our DFT code", "energy_above_hull_meV_per_atom": 63, "magnetic_order": "antiferromagnetic"}, "notes_on_the_results": {"notes": ["Within 1.5 eV of the Fermi level the density of states, per eV and atom and averaged over about 0.1 eV, is highest (1.33) at −0.70 eV. It stays above half of that from −1.23 to −0.23 eV. Within 1.5 eV of the Fermi level it is lowest (0.059) at +0.05 eV.", "The remaining notes are on the crystal's structure and ground state.", "The crystal lies 63 meV per atom above another structure of this formula, one from Alexandria in space group P-62m.", "Only some starts reach its moments, and DFT often gives such a metal moments that the real one lacks, so this one's may not be real."]}, "run_times": {"this_property": ["Our DFT code, r²SCAN single point with density of states (12 atoms, 324 k-points, 1,734-point k-mesh for the density of states, spin-polarised): 37 s on 16 vCPUs (AMD EPYC)."]}}